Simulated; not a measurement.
{"formula": "HfVRu2", "space_group": "Fm-3m", "property": "orbital make-up of the electronic states", "method": {"name": "r²SCAN, with Löwdin's projections of the states", "program": "our DFT code", "known_error": "In our tests on 61 crystals, our DFT code and VASP agreed within 0.05 eV on a centre and 1 point on a share nine times in ten, but another choice of orbitals often changes a share by 10 to 60% of itself, and typically moves a centre by 0.1 eV, or by 0.3 for an early metal's d and 0.7 for a metal's p."}, "notes": ["Our DFT code projects the states on free atoms' orbitals, made orthogonal by Löwdin's method, and our own script averages over energy, so counts and shares are approximate.", "A shell's centre is the mean energy of the middle 80% of its filled states, over all its element's atoms, and its marks are the means around their 10% and 90% points. Its count includes its share of the bonds, so a formally empty shell has one too.", "Energies are from the Fermi level, and states are counted down to −12 eV, or −17 for Hf 5d and V 3d. A shell may have gaps between its marks, so its centre is a mean and needn't be a level. Weight in a distant band can pull a mark far out, and the centre too.", "Densities of states are of both spins, and are converged to about 5%, except beside narrow peaks and in dips. Those at the Fermi level are averaged over about 0.1 eV, so beside a steep edge they take in its tail.", "The rest of the states lies in shells that aren't named, such as most elements' outer s, or in no orbital, as between the atoms. Most metals' empty p shells aren't projected on, so their neighbours' counts and shares take in part of that weight.", "These states are calculated without spin–orbit coupling, which would split Hf 5d.", "The remaining notes are on the crystal's structure and ground state.", "r²SCAN can give a metal moments that are too large, or that the real one lacks, and can choose the wrong order."], "caution": "The crystal's structure or ground state is in some doubt; see the notes after the results.", "values": {"filled_shells": {"Hf 5d": {"electrons_per_atom": 2.9, "centre_eV": -3.27, "lower_mark_eV": -4.9, "upper_mark_eV": -1.3}, "V 3d": {"electrons_per_atom": 3.7, "centre_eV": -2.32, "lower_mark_eV": -4.4, "upper_mark_eV": -0.3}, "Ru 4d": {"electrons_per_atom": 7.4, "centre_eV": -3.02, "lower_mark_eV": -4.7, "upper_mark_eV": -1.4}}, "states_at_the_fermi_level_per_eV_per_atom": 0.45, "mean_states_per_eV_per_atom_in_ranges_from_the_fermi_level": {"−1.5 to 0 eV": 0.6, "−0.3 to 0 eV": 0.75, "0 to 0.3 eV": 0.61, "0 to 1.5 eV": 1.24}, "shares_at_the_fermi_level_percent": {"V 3d": 44, "Ru 4d": 34, "Hf 5d": 9, "the rest": 13}, "states_at_the_fermi_level_per_eV_per_atom_of_its_element": {"Hf 5d": 0.16, "V 3d": 0.81, "Ru 4d": 0.31}}, "structure": {"cell": {"a": 6.245}, "sites": [["Hf", "4a", 0, 0, 0], ["V", "4b", 0.5, 0.5, 0.5], ["Ru", "8c", 0.25, 0.25, 0.25]], "relaxed_in": "r²SCAN", "starting_structure": "a calculated one from the Alexandria database"}, "ground_state": {"method": "r²SCAN", "program": "our DFT code", "energy_above_hull_meV_per_atom": 98, "magnetic_order": "antiferromagnetic"}, "repeats": [{"of": "the analysis of the shells", "report": ["Our own script projected VASP's r²SCAN states of our DFT code's structure on free atoms' orbitals, made orthogonal by Löwdin's method, so counts and shares are approximate.", "Filled states per atom, of the shells that this analysis covers, with their centre, and in brackets their mean energies around the 10% and the 90% mark: Hf 5d, 3.0 electrons at −3.28 eV (−4.93 to −1.28); V 3d, 3.7 electrons at −2.32 eV (−4.43 to −0.34); Ru 4d, 7.4 electrons at −3.02 eV (−4.68 to −1.44).", "Energies are from the Fermi level, and states are counted down to −12 eV, or −17 for Hf 5d and V 3d. A shell may have gaps between its marks, and a little weight in a distant band can pull either one far out."]}, {"of": "the analysis of the Fermi level", "report": ["Our own script projected VASP's r²SCAN states of our DFT code's structure on free atoms' orbitals, made orthogonal by Löwdin's method, so counts and shares are approximate.", "States at the Fermi level, per eV and per atom of each element: Hf 5d 0.167, V 3d 0.812 and Ru 4d 0.316. So the states there are 9% Hf 5d, 44% V 3d, 34% Ru 4d and 13% in other orbitals.", "All the states, of both spins, per eV and atom: 0.463 at the Fermi level. Below it they average 0.745 over 0.3 eV and 0.597 over 1.5 eV, and above it 0.568 and 1.242.", "Within 1.5 eV of the Fermi level, and averaged over about 0.1 eV, that density is highest (1.76) at +0.80 eV. It is lowest (0.18) at −0.50 eV."]}], "notes_on_the_results": {"notes": ["Within 1.5 eV of the Fermi level the density of states, per eV and atom and averaged over about 0.1 eV, is highest (1.74) at +0.75 eV. Within 1.5 eV of the Fermi level it is lowest (0.17) at −0.50 eV.", "The remaining notes are on the crystal's structure and ground state.", "In its magnetic order, a distortion strains the crystal by up to 0.9%, which is averaged out in the structure that is given."]}, "run_times": {"this_property": ["Our DFT code, r²SCAN single point with density of states (16 atoms, 7×7×7 k-mesh, 12×12×12 k-mesh for the density of states, spin-polarised): 48 s on 16 vCPUs (AMD EPYC)."]}}